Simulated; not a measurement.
{"formula": "Sr2InAlS5", "space_group": "Cmc2_1", "property": "surface energy and band edges", "of": {"face": "(1 0 0)", "termination": "Al0.5S (out of Sr2InAlS5), with Sr2InAl0.5S4 (out of Sr2InAlS5) at 1.94 Å and Sr2InAlS5 at 3.88 Å beneath it as cut"}, "method": {"name": "r²SCAN on a slab", "program": "dft"}, "notes": ["The cut isn't flat, but goes round some atoms.", "The cut breaks 12.0 Sr–S (2.97 to 3.51 Å), 3.7 In–S (2.60 to 2.70 Å) and 1.8 Al–S (2.31 Å) bonds per nm², for the two new faces together.", "The slab is bare and stoichiometric. A learned potential (PET-OMat) chose its cut and starting positions, from which r²SCAN relaxed it, with its middle held.", "The remaining notes are on the crystal's structure and ground state.", "The gap in r²SCAN is typically 20 to 30% too narrow, by our tests."], "caution": "Some of these results are doubtful; see the notes after them.", "values": {"surface_energy_J_per_m2": null, "ionisation_energy_eV": null, "electron_affinity_eV": null}, "structure": {"cell": {"a": 3.877, "b": 17.774, "c": 12.196}, "sites": [["Sr", "4a", 0, 0.1128, 0], ["Sr", "4a", 0, 0.1242, 0.3657], ["In", "4a", 0, 0.2164, 0.6502], ["Al", "4a", 0, 0.4386, 0.2406], ["S", "4a", 0, 0.0476, 0.6396], ["S", "4a", 0, 0.2865, 0.0078], ["S", "4a", 0, 0.3161, 0.2968], ["S", "4a", 0, 0.3557, 0.6791], ["S", "4a", 0, 0.4984, 0.3992]], "relaxed_in": "r²SCAN", "starting_structure": "a calculated one from the Alexandria database", "slab": {"atoms": 162, "thickness_A": 17.4, "surface_cell": {"a": 12.2, "b": 17.77, "gamma": 90.0}}}, "ground_state": {"method": "r²SCAN", "program": "dft", "energy_above_hull_meV_per_atom": 23, "magnetic_order": "none"}, "notes_on_the_results": {"notes": ["More than 3.5 Å below the face, neighbouring atoms move 0.7 Å against each other as the slab relaxes, so it may no longer be a piece of this crystal. So its figures are unreliable, and none is given as a value."], "on_the_method": {"known_error": "None applies, since it gives no value."}}, "run_times": {"this_property": ["The learned potential PET-OMat, first guess at the structure, which DFT may not use (18 atoms): 9 s on 4 vCPUs (Intel Xeon).", "The learned potential PET-OMat, screening and relaxations of candidate slabs, 4 runs (at most 128 atoms): from 35 s (1 face) to 7.7 min (15 faces) on 16 vCPUs (AMD EPYC), summing to 13 min.", "r²SCAN relaxation in a fixed cell, 8 runs (cell with vacuum): from 18 s (36 atoms, 10 k-points, 7 steps) to 3.6 min (162 atoms, 2 k-points, 11 steps) on 16 vCPUs (AMD EPYC), summing to 9.9 min.", "r²SCAN single point, 6 runs: from 23 s (18 atoms, 36 k-points) to 60 s (36 atoms, 12 k-points, cell with vacuum) on 4 vCPUs (AMD EPYC), summing to 3.8 min.", "r²SCAN single point, 19 runs: from 13 s (18 atoms, 52 k-points) to 4.2 min (108 atoms, 28 k-points, cell with vacuum) on 16 vCPUs (AMD EPYC), summing to 26 min.", "r²SCAN single point with band energies, 4 runs (cell with vacuum): from 63 s (54 atoms, 12 k-points, bands at 21 k-points) to 5.6 min (162 atoms, 4 k-points, bands at 12 k-points) on 16 vCPUs (AMD EPYC), summing to 13 min.", "r²SCAN single point with band energies, 2 runs (18 atoms, bands at 1 k-point): 14 s (20 k-points) and 16 s (24 k-points) on 4 vCPUs (AMD EPYC).", "HSE06 single point, 4 runs: from 18 s (18 atoms, 24 k-points) to 90 s (108 atoms, 1 k-point, cell with vacuum) on 16 vCPUs (AMD EPYC), summing to 3.7 min.", "Together these used 18 vCPU-hours.", "These runs were for 7 cuts of its faces together."]}}